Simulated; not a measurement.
{"formula": "HoAsSe", "space_group": "Pnma", "property": "orbital make-up of the electronic states", "method": {"name": "r²SCAN, with Löwdin's projections of the states", "program": "our DFT code", "known_error": "In our tests on 61 crystals, our DFT code and VASP agreed within 0.05 eV on a centre and 1 point on a share nine times in ten, but another choice of orbitals often changes a share by 10 to 60% of itself, and typically moves a centre by 0.1 eV, or by 0.3 for an early metal's d and 0.7 for a metal's p."}, "notes": ["Our DFT code projects the states on free atoms' orbitals, made orthogonal by Löwdin's method, and our own script averages over energy, so counts and shares are approximate.", "A shell's centre is the mean energy of the middle 80% of its filled states, over all its element's atoms, and its marks are the means around their 10% and 90% points. Its count includes its share of the bonds, so a formally empty shell has one too.", "Energies are from the Fermi level, and states are counted down to −17 eV. A shell may have gaps between its marks, so its centre is a mean and needn't be a level. Weight in a distant band can pull a mark far out, and the centre too.", "Densities of states are of both spins, and are converged to about 5%, except beside narrow peaks and in dips. Those at the Fermi level are averaged over about 0.1 eV, so beside a steep edge they take in its tail.", "The rest of the states lies in shells that aren't named, such as most elements' outer s, or in no orbital, as between the atoms. Most metals' empty p shells aren't projected on, so their neighbours' counts and shares take in part of that weight.", "The d shell of Ho is wide enough to take in part of the neighbours' states, so its weight in the filled states and at the Fermi level can be too high.", "These states are calculated without spin–orbit coupling, which would split Se 4p.", "The remaining notes are on the crystal's structure and ground state.", "Ho is calculated as trivalent, with its 4f electrons held in the core, so their moment and levels are left out. Its PAW file is pslibrary's, regenerated with an added f projector that was set by agreement with VASP."], "caution": "The crystal's structure or ground state is in some doubt; see the notes after the results.", "structure": {"cell": {"a": 17.392, "b": 3.876, "c": 3.91}, "sites": [["Ho", "4c", 0.1397, 0.25, 0.2356], ["As", "4c", 0.0017, 0.25, 0.7141], ["Se", "4c", 0.3125, 0.25, 0.2377]], "relaxed_in": "r²SCAN", "starting_structure": "a calculated one from the Materials Project"}, "values": {"filled_shells": {"Ho 5d": {"electrons_per_atom": 2.0, "centre_eV": null, "lower_mark_eV": null, "upper_mark_eV": -1.1}, "As 4s": {"electrons_per_atom": 1.7, "centre_eV": -10.85, "lower_mark_eV": -13.4, "upper_mark_eV": -5.3}, "As 4p": {"electrons_per_atom": 3.4, "centre_eV": null, "lower_mark_eV": null, "upper_mark_eV": -1.0}, "Se 4p": {"electrons_per_atom": 4.6, "centre_eV": -2.8, "lower_mark_eV": -4.6, "upper_mark_eV": -1.2}}, "states_at_the_fermi_level_per_eV_per_atom": 0.008, "mean_states_per_eV_per_atom_in_ranges_from_the_fermi_level": {"−1.5 to 0 eV": 0.4, "−0.3 to 0 eV": 0.003, "0 to 0.3 eV": 0.026, "0 to 1.5 eV": 0.13}, "shares_at_the_fermi_level_percent": {"As 4p": 63, "As 4s": 14, "Se 4p": 10, "Ho 5d": 9, "the rest": 4}, "states_at_the_fermi_level_per_eV_per_atom_of_its_element": {"Ho 5d": 0.002, "As 4s": 0.003, "As 4p": 0.014, "Se 4p": 0.002}}, "ground_state": {"method": "r²SCAN", "program": "our DFT code", "energy_above_hull_meV_per_atom": 0, "magnetic_order_without_4f_moments": "none"}, "notes_on_the_results": {"notes": ["Part of Ho 5d lies far down, among the s bands, which pull its lower mark down to −11.7 eV, and can pull its centre too, which comes out at −3.62 eV, so neither is given as a value.", "Part of As 4p lies far down, among the s bands, which pull its lower mark down to −7.7 eV, and can pull its centre too, which comes out at −3.23 eV, so neither is given as a value.", "Within 1.5 eV of the Fermi level the density of states, per eV and atom and averaged over about 0.1 eV, is highest (0.77) at the lower end of that range. Within 1.5 eV of the Fermi level it is lowest (0.001) at −0.05 eV.", "The remaining notes are on the crystal's structure and ground state.", "Only estimates put some other structures of this formula higher, so one may still be lower. They rest partly on a stored DFT result in VASP's r²SCAN, shifted by a fit to the scale of our DFT code's r²SCAN, and partly on a structure that a learned potential relaxed, and DFT didn't.", "The ground state's bands, in r²SCAN, touch or overlap only slightly, and that functional can close a real gap."]}, "run_times": {"this_property": ["Our DFT code, r²SCAN single point with density of states (12 atoms, 192 k-points, 1,156-point k-mesh for the density of states): 46 s on 16 vCPUs (AMD EPYC)."]}}